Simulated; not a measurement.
{"formula": "Sr2ZnWO6", "space_group": "Fm-3m", "property": "phonon spectrum", "method": {"name": "harmonic phonons by finite displacements in r²SCAN", "program": "Our DFT code for the forces and phonopy 4.13 for the interpolation, with our own scripts for the force constants and sums", "known_error": "In our tests of r²SCAN, 11 of 136 crystals with a measured structure had an imaginary mode, and in 7 crystals whose lowest mode was at 20i to 73i cm⁻¹, VASP's lay within 9 cm⁻¹ of it."}, "notes": ["The force constants are from frozen waves at 6 distinct wavevectors, on a superlattice that is at least 15 Å across.", "The LO–TO splitting is from Born charges and ε∞ found by perturbation theory in our DFT code with r²SCAN.", "The zone's boundary is listed only where a wave doubles the cell.", "The dispersion's lines are in the reciprocal axes of the conventional cell, and run from Γ up to the wave that doubles the primitive cell. A point with * is interpolated, which is least sure for the lowest branches, and can make a real mode imaginary. At ζ = 0 the longitudinal modes have their shift for that direction.", "A negative frequency is an imaginary one.", "The values leave out spin–orbit coupling.", "The remaining notes are on the crystal's structure and ground state.", "A real form can lie above another if it is made at high pressure or temperature. DFT can also misrank two forms, as r²SCAN puts rutile above anatase, and hcp Co above bcc.", "In a wide-gap oxide of Ti, V, Nb, Ta, Mo or W, the gap in r²SCAN is typically 0 to 15% below the measured edge of absorption, by our tests.", "With spin–orbit coupling a gap in r²SCAN is usually too narrow, so it needn't be nearer the real one than the gap without."], "caution": "Some of these results are doubtful; see the notes after them.", "values": {"has_imaginary_modes": true, "most_imaginary_frequency_cm-1": -133, "most_imaginary_at": "Γ", "highest_frequency_cm-1": 873, "optical_frequencies_at_gamma_cm-1": [-133, -133, -133, 100, 100, 100, 116, 116, 116, 190, 190, 190, 200, 200, 200, 285, 285, 285, 434, 434, 434, 600, 600, 641, 641, 641, 873], "frequencies_at_zone_boundary_cm-1": {"X": [-114, 77, 77, 87, 87, 87, 107, 107, 122, 164, 195, 195, 200, 206, 206, 215, 215, 243, 355, 355, 378, 378, 420, 457, 607, 633, 633, 643, 775, 845], "L": [69, 69, 78, 83, 96, 96, 104, 104, 105, 105, 115, 142, 170, 200, 200, 219, 243, 243, 329, 329, 403, 403, 423, 451, 553, 553, 667, 667, 806, 854]}, "dispersion_cm-1": {"(ζ, 0, 0)": {"ζ = 0": [-133, -133, -133, 0, 0, 0, 100, 100, 116, 116, 116, 137, 190, 190, 200, 200, 200, 240, 285, 285, 421, 434, 434, 434, 600, 600, 641, 641, 774, 873], "ζ = 1/2": [-124, 54, 54, 75, 75, 101, 101, 103, 107, 107, 109, 166, 193, 193, 197, 222, 222, 224, 313, 313, 415, 415, 420, 445, 604, 618, 637, 637, 776, 862], "ζ = 1": [-114, 77, 77, 87, 87, 87, 107, 107, 122, 164, 195, 195, 200, 206, 206, 215, 215, 243, 355, 355, 378, 378, 420, 457, 607, 633, 633, 643, 775, 845]}, "(ζ, ζ, 0)": {"ζ = 0": [-133, -133, -133, 0, 0, 0, 100, 100, 116, 116, 116, 137, 190, 190, 200, 200, 200, 240, 285, 285, 421, 434, 434, 434, 600, 600, 641, 641, 774, 873], "ζ = 1/2": [51, 68, 70, 88, 92, 97, 102, 102, 104, 118, 120, 154, 182, 203, 203, 210, 242, 276, 309, 329, 390, 409, 437, 439, 553, 614, 637, 667, 794, 854], "ζ = 1": [-114, 77, 77, 87, 87, 87, 107, 107, 122, 164, 195, 195, 200, 206, 206, 215, 215, 243, 355, 355, 378, 378, 420, 457, 607, 633, 633, 643, 775, 845]}, "(ζ, ζ, ζ)": {"ζ = 0": [-133, -133, -133, 0, 0, 0, 100, 100, 116, 116, 116, 137, 190, 190, 200, 200, 200, 240, 285, 285, 421, 434, 434, 434, 600, 600, 641, 641, 774, 873], "ζ = 1/4*": [-94, -71, -71, 51, 51, 99, 102, 109, 109, 109, 109, 133, 183, 195, 195, 233, 233, 235, 296, 296, 422, 422, 422, 443, 584, 584, 650, 650, 787, 865], "ζ = 1/2": [69, 69, 78, 83, 96, 96, 104, 104, 105, 105, 115, 142, 170, 200, 200, 219, 243, 243, 329, 329, 403, 403, 423, 451, 553, 553, 667, 667, 806, 854]}}, "density_of_states": {"bin_width_cm-1": 50, "percent_of_modes": [1, 16, 16, 11, 10, 3, 5, 4, 9, 0, 0, 4, 5, 4, 0, 3, 2, 2], "percent_imaginary": 3.0}, "mean_frequency_cm-1": null, "zero_point_energy_meV_per_atom": null, "vibrational_entropy_J_per_K_mol_atoms": null, "isochoric_heat_capacity_J_per_K_mol_atoms": null}, "measured": ["Measured on Sr2ZnWO6 (P21/c): highest zone-centre phonon 855 cm⁻¹ (powder, Raman)."], "structure": {"cell": {"a": 7.944}, "sites": [["Sr", "8c", 0.25, 0.25, 0.25], ["Zn", "4a", 0, 0, 0], ["W", "4b", 0.5, 0.5, 0.5], ["O", "24e", 0.2594, 0, 0]], "relaxed_in": "r²SCAN", "starting_structure": "a calculated one from the Materials Project"}, "ground_state": {"method": "r²SCAN", "program": "our DFT code", "energy_above_hull_meV_per_atom": 12, "magnetic_order": "none"}, "notes_on_the_results": {"notes": ["There are imaginary modes at 3 of the 6 wavevectors that were calculated. The lowest calculated mode is 133i cm⁻¹ at Γ. It has 100% of its kinetic energy on O. O moves furthest. So the crystal would distort at 0 K, unless zero-point motion prevents it. Heat can make such a structure stable, which harmonic phonons can't show.", "The optical frequencies at Γ are without the shift of the longitudinal modes, which takes none above the highest.", "The sums over the modes don't count as values, since they need every mode to be real. With every imaginary mode, which is 3.0% of all, taken as a real one of the same size, the sums over the zone give a mean frequency of 299 cm⁻¹, a zero-point energy of 55.6 meV per atom, and at 298 K an entropy of 26.2 and a heat capacity of 20.2 J/(K·mol of atoms). The lowest gap in the spectrum runs from 457 to 552 cm⁻¹.", "The remaining notes are on the crystal's structure and ground state.", "The crystal lies 12 meV per atom above another structure of this formula, a measured one (COD 1563083) in space group P2_1/c."]}, "run_times": {"this_property": ["Our DFT code, r²SCAN single point, 5 runs (10 atoms, 128 k-points): 3 to 14 s each on 4 vCPUs (AMD EPYC), summing to 51 s.", "Our DFT code, r²SCAN single point, 20 runs: from 6 s (20 atoms, 64 k-points) to 28 s (40 atoms, 32 k-points) on 16 vCPUs (AMD EPYC), summing to 5.8 min.", "Our DFT code, r²SCAN DFPT permittivity and Born charges with their ground state (10 atoms, 4×4×4 k-mesh, further k-points of its own for the field's response): 10 s on 4 vCPUs (AMD EPYC).", "phonopy, phonon spectrum and thermal properties from given force constants (10 atoms): 2 s on 4 vCPUs (AMD EPYC).", "phonopy, phonon density of states from given force constants (10 atoms): 3 s on 4 vCPUs (AMD EPYC).", "phonopy, phonon dispersion from given force constants (10 atoms): 2 s on 4 vCPUs (AMD EPYC).", "Together these used 98 vCPU-minutes."]}}